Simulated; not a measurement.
{"formula": "C18H18N4O10S2", "space_group": "P-1", "property": "spin–orbit splittings at the band edges", "method": {"name": "r²SCAN with spin–orbit coupling", "program": "dft", "known_error": "In our tests on 11 semiconductors with no atom heavier than tellurium, r²SCAN's split-off energies were typically 5% under the measured ones (in Carrier and Wei, arXiv:cond-mat/0403409), while its gaps are usually too narrow, and its spin splittings have had only one test against measurement (Sakano et al., arXiv:1205.3005)."}, "notes": ["The bands, and so the gap, were made self-consistent with spin–orbit coupling, with no atom moved.", "The crystal has an inversion, which with time reversal keeps every level twofold, so no band's spins are split.", "Coordinates of k are in the reciprocal axes of the conventional cell.", "The remaining notes are on the crystal's structure and ground state.", "In a crystal of molecules, the gap in r²SCAN+rVV10 was typically 35 to 45% narrower than by G₀W₀ in our tests."], "values": {"r²SCAN_gap_without_the_coupling_eV": 2.51, "r²SCAN_gap_with_the_coupling_eV": 2.51, "valence_top_at": "Γ", "conduction_bottom_at": "zone-boundary point k = (0.5, −0.5, 0)", "valence_spin_splitting_meV": 0, "valence_spin_splitting_coefficient_α_eV_Å": 0, "conduction_spin_splitting_meV": 0, "conduction_spin_splitting_coefficient_α_eV_Å": 0}, "structure": {"cell": {"a": 5.381, "b": 9.076, "c": 10.466, "alpha": 96.99, "beta": 95.39, "gamma": 100.74}, "sites": [["C", "2i", 0.001, 0.3549, 0.0226], ["C", "2i", 0.1826, 0.5721, 0.9303], ["C", "2i", 0.1835, 0.4245, 0.9525], ["C", "2i", 0.2749, 0.6845, 0.4437], ["C", "2i", 0.2784, 0.1154, 0.5846], ["C", "2i", 0.2813, 0.7666, 0.3405], ["C", "2i", 0.2835, 0.1955, 0.4799], ["C", "2i", 0.4919, 0.7064, 0.5322], ["C", "2i", 0.4961, 0.1328, 0.6724], ["H", "2i", -0.1033, 0.1736, 0.1233], ["H", "2i", 0.1772, 0.1792, 0.0675], ["H", "2i", 0.1043, 0.6059, 0.4557], ["H", "2i", 0.107, 0.0389, 0.5992], ["H", "2i", 0.0889, 0.8768, 1.0352], ["H", "2i", 0.1132, 0.7534, 0.2714], ["H", "2i", 0.1193, 0.1841, 0.4084], ["H", "2i", 0.324, 0.6293, 0.8765], ["H", "2i", 0.3243, 0.3647, 0.9158], ["O", "2i", 0.2475, 0.9963, 0.1704], ["O", "2i", 0.2909, 0.5261, 0.6456], ["O", "2i", 0.3058, 0.886, 0.7606], ["O", "2i", 0.3287, 0.3544, 0.2768], ["O", "2i", 0.4174, 0.1217, 0.9125], ["N", "2i", -0.0017, 0.1999, 0.0466], ["N", "2i", 0.4841, 0.6207, 0.6415], ["S", "2i", 0.4902, 0.0273, 0.8051]], "relaxed_in": "r²SCAN+rVV10", "starting_structure": "a measured one from the Crystallography Open Database"}, "ground_state": {"method": "r²SCAN+rVV10", "program": "dft", "energy_above_hull_meV_per_atom": 325, "magnetic_order": "none"}, "notes_on_the_results": {"notes": ["Without the coupling, neither edge is a threefold level that lies clear of the other bands, so no split-off energy is given.", "The remaining notes are on the crystal's structure and ground state.", "Its volume ends 5% smaller than in the measured structure from which it began. The calculation leaves out thermal and zero-point expansion."]}, "run_times": {"this_property": ["r²SCAN single point, 2 runs (52 atoms): 4 s (20 k-points) and 31 s (84 k-points) on 16 vCPUs.", "r²SCAN single point with band energies, 3 runs (52 atoms, 20 k-points): from 20 s (bands at 81 k-points) to 51 s (bands at 38 k-points) on 16 vCPUs (Intel Xeon), summing to 95 s.", "r²SCAN+SOC single point with band energies (52 atoms, 20 k-points, with a search for the band edges over many further k-points): 28 s on 16 vCPUs (Intel Xeon).", "Together these used 42 vCPU-minutes."]}}